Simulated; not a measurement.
{"formula": "SrCa2Au", "space_group": "Pnma", "property": "Bader charges", "method": {"name": "r²SCAN, with Bader's analysis of the density", "program": "our DFT code", "known_error": "In our tests on over 100 crystals, our DFT code's and VASP's mean charges of an element differed by 0.01 e in the median, and by about 0.3 e at most, in perchlorates, where our DFT code's match a calculation with all the electrons."}, "notes": ["A Bader charge is not an oxidation state: in a salt it's usually smaller, and in an alloy it also counts how the atoms share the space.", "Our own script averages the atoms' charges, and gives any maximum of the density on a bond between two like atoms of a non-metal or metalloid to those atoms.", "The values leave out spin–orbit coupling."], "caution": "Some of these results are doubtful; see the notes after them.", "values": {"mean_charges_e": null}, "structure": {"cell": {"a": 8.056, "b": 10.205, "c": 6.848}, "sites": [["Sr", "4c", 0.0353, 0.25, 0.1362], ["Ca", "8d", 0.1701, 0.0668, 0.6591], ["Au", "4c", 0.3809, 0.25, 0.925]], "relaxed_in": "r²SCAN", "starting_structure": "a calculated one from the Alexandria database"}, "ground_state": {"method": "r²SCAN", "program": "our DFT code", "energy_above_hull_meV_per_atom": 21, "magnetic_order": "ferromagnetic"}, "notes_on_the_results": {"notes": ["A run for this analysis departs from the ground state's: a moment differs by 0.33 μB. So one of the two isn't converged, or they are in different states. For that reason its figures, which follow, don't count as the crystal's values.", "Bader charges, in e, as each element's mean: Sr +1.10, Ca +0.92 and Au −2.94.", "The atoms' regions have mean volumes, in Å³, of: Sr 26.9, Ca 25.5 and Au 62.8.", "The remaining notes are on the crystal's structure and ground state.", "DFT often gives a metal weak moments that the real one lacks, so this one's may not be real.", "The moments vanish in a run with spin–orbit coupling, so the magnetic order that is given may exist only without it."]}, "run_times": {"this_property": ["Our DFT code, r²SCAN single point with Bader charges, 2 runs (16 atoms, 160 k-points, spin-polarised): 4.6 to 4.7 min each on 16 vCPUs (Intel Xeon)."]}}